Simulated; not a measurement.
{"formula": "TiAl", "space_group": "P4/mmm", "property": "the elastic constants, and the bulk, shear and Young's moduli", "method": {"name": "small strains, starting from the crystal as relaxed in revPBE+D3", "program": "our DFT code", "run_in": "revPBE+D3", "as_run": ["Our DFT code strained the relaxed crystal, in revPBE+D3."], "in_general": "The cell is strained slightly along each independent direction, its atoms are relaxed, and the elastic constants are read from the stresses, in the ground state's own method and magnetic order. The moduli are Hill's means for a dense polycrystal at 0 K. They say how a perfect crystal gives at first, and nothing of when it yields or breaks. Our DFT code, VASP or ABINIT gives the forces and stresses, and our own scripts fit the constants to them. Outside our DFT code they also relax the atoms, and they correct VASP's stress for its cutoff."}, "notes": ["Our DFT code strained the relaxed crystal, in revPBE+D3."], "structure": {"cell": {"a": 2.763, "c": 3.983}, "sites": [["Ti", "1a", 0, 0, 0], ["Al", "1d", 0.5, 0.5, 0.5]], "relaxed_in": "revPBE+D3", "starting_structure": "a calculated one from the Materials Project"}, "values": {"bulk_modulus_in_GPa": 128, "shear_modulus_in_GPa": 81, "Young's_modulus_in_GPa": 200}, "notes_on_the_results": {"notes": ["Elastic constants in GPa (atoms relaxed under strains of about 2%, x along a and y in the plane of a and b): C₁₁ = 230, C₁₂ = 59.4, C₁₃ = 97.4, C₃₃ = 186, C₄₄ = 138, C₆₆ = 44.7.", "A polycrystal, by Hill's mean: bulk modulus 128 GPa, shear modulus 80.5 GPa, Young's modulus 200 GPa, Poisson's ratio 0.24."]}, "run_times": {"this_calculation": ["Our DFT code, revPBE+D3 relaxation in a fixed cell for the elastic constants, 4 runs (2 atoms, 17,661 k-points, 1 step): 3 to 11 s each on 16 vCPUs, summing to 27 s."]}}